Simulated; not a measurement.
{"formula": "Y8As3S4", "space_group": "C2/m", "property": "Bader charges", "method": {"name": "r²SCAN, with Bader's analysis of the density", "program": "our DFT code", "known_error": "In our tests on over 100 crystals, our DFT code's and VASP's mean charges of an element differed by 0.01 e in the median, and by about 0.3 e at most, in perchlorates, where our DFT code's match a calculation with all the electrons."}, "notes": ["Sites are numbered by element in the order of the structure's list, and are given only where an element's atoms differ by 0.05 e or more.", "A Bader charge is not an oxidation state: in a salt it's usually smaller, and in an alloy it also counts how the atoms share the space.", "Our own script averages the atoms' charges, and gives any maximum of the density on a bond between two like atoms of a non-metal or metalloid to those atoms.", "Electrons between the atoms, as in an electride, count as an atom's unless the density has a maximum there."], "values": {"mean_charges_e": {"Y": 1.61, "As": -2.04, "S": -1.69}, "charges_of_unlike_sites_e": {"Y1": 1.8, "Y2": 1.56, "Y3": 1.59, "Y4": 1.5}, "mean_basin_volumes_Å3": {"Y": 18.2, "As": 33.1, "S": 28.2}}, "structure": {"cell": {"a": 11.243, "b": 11.268, "c": 7.951, "beta": 134.8}, "sites": [["Y", "4g", 0, 0.2504, 0], ["Y", "4h", 0, 0.2534, 0.5], ["Y", "4i", 0.2522, 0, 0.5025], ["Y", "4i", 0.2559, 0, 0.0091], ["As", "2a", 0, 0, 0], ["As", "4f", 0.25, 0.25, 0.5], ["S", "2b", 0, 0.5, 0], ["S", "2d", 0, 0.5, 0.5], ["S", "4e", 0.25, 0.25, 0]], "relaxed_in": "r²SCAN", "starting_structure": "a calculated one from the Alexandria database"}, "ground_state": {"method": "r²SCAN", "program": "our DFT code", "energy_above_hull_meV_per_atom": 21, "magnetic_order": "none"}, "run_times": {"this_property": ["Our DFT code, r²SCAN single point with Bader charges (15 atoms, 300 k-points): 22 s on 16 vCPUs (AMD EPYC)."]}}